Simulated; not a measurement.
{"material": "amorphous Si₇₅Ti₂₅ oxide", "nominal_atomic_percent": {"O": 66.67, "Si": 25.0, "Ti": 8.33}, "how_its_cells_were_made": "The learned potential PET-MAD-S 1.6 cooled 6 melts of about 100 atoms (starting temperature 3900 to 4300 K) at 85 to 95 K/ps, with its pressure corrected to DFT's, to 45% of their starting temperature, and then to 300 K in a few ps. VASP, in r²SCAN+rVV10 without spin, then relaxed each glass's atoms and volume at 0 K. Springs kept the hot anions from pairing. So fast a quench leaves more disorder than a real glass has, and the composition may really crystallise or unmix.", "cell": "Number 6 of 6. One cell's values scatter about the glass's.", "atoms_in_the_cell": {"O": 66, "Si": 25, "Ti": 8}, "structure": {"method": "A learned potential's quench, last relaxed in r²SCAN+rVV10 by our DFT code.", "cubic_cell_side_angstrom": 11.368, "positions_angstrom": {"O": [[3.86, 5.01, 10.14], [10.78, 4.56, 2.06], [9.16, 8.65, 9.91], [8.55, 4.13, 9.42], [4.31, 9.61, 5.53], [1.84, 4.2, 3.8], [5.31, 7.51, 4.52], [6.92, 7.44, 9.08], [8.92, 4.29, 6.77], [3.81, 7.48, 2.07], [1.67, 5.92, 11.34], [0.08, 8.14, 4.31], [0.74, 10.37, 2.39], [8.42, 4.58, 3.27], [3.14, 0.96, 1.12], [10.74, 3.74, 4.84], [7.37, 10.26, 1.58], [8.56, 3.95, 0.72], [7.77, 6.68, 4.85], [8.42, 6.29, 10.88], [6.87, 8.58, 6.48], [6.69, 1.98, 3.23], [10.66, 10.33, 8.48], [4.55, 2.74, 11.14], [6.36, 4.62, 10.87], [5.19, 11.22, 2.7], [9.28, 2.28, 2.56], [11.02, 4.35, 8.26], [2.29, 9.23, 0.65], [9.62, 9.41, 2.79], [0.97, 8.03, 6.84], [11.18, 3.61, 11.02], [11.19, 9.89, 11.18], [0.25, 8.07, 9.4], [2.39, 9.35, 8.57], [7.27, 9.13, 3.93], [0.72, 1.3, 0.26], [4.13, 2.34, 3.18], [0.7, 5.87, 5.42], [4.96, 9.39, 0.78], [4.48, 4.84, 1.39], [8.49, 2.32, 5.09], [4.43, 7.47, 7.01], [0.14, 7.99, 1.65], [1.26, 0.92, 7.48], [5.64, 0.47, 0.24], [8.42, 0.09, 3.72], [9.27, 6.41, 8.39], [3.57, 0.51, 9.97], [5.09, 0.77, 5.05], [5.21, 9.78, 8.68], [9.51, 6.86, 2.9], [1.65, 2.78, 9.46], [2.58, 11.26, 4.64], [11.2, 11.25, 5.36], [2.65, 7.59, 4.91], [10.81, 1.63, 9.18], [1.55, 3.52, 6.35], [2.29, 6.66, 8.79], [3.77, 7.5, 10.79], [1.12, 1.54, 2.94], [3.71, 0.22, 7.1], [10.43, 2.11, 6.82], [2.06, 3.35, 1.32], [4.37, 5.12, 3.85], [6.83, 6.49, 2.43]], "Si": [[0.37, 2.2, 10.32], [1.08, 7.41, 5.36], [4.83, 4.3, 11.21], [10.64, 9.32, 9.74], [8.23, 1.68, 3.65], [4.21, 1.18, 11.27], [9.32, 3.85, 2.13], [2.84, 6.26, 10.25], [9.47, 4.79, 8.23], [8.15, 6.16, 3.36], [4.07, 8.02, 5.52], [8.18, 10.06, 2.98], [6.85, 8.01, 4.98], [1.49, 8.02, 8.38], [0.74, 9.41, 1.08], [5.29, 1.24, 3.53], [3.68, 8.42, 0.75], [8.47, 7.23, 9.55], [3.89, 11.17, 5.57], [5.81, 10.65, 1.31], [1.74, 1.7, 1.46], [10.54, 8.09, 2.95], [9.63, 3.14, 5.87], [0.89, 4.3, 5.11], [7.97, 4.72, 10.81]], "Ti": [[5.82, 8.28, 7.94], [0.92, 11.37, 3.94], [0.73, 2.85, 7.87], [11.06, 0.33, 7.26], [0.71, 4.58, 0.78], [5.03, 6.29, 2.68], [3.63, 10.68, 8.63], [3.38, 3.92, 2.9]]}}, "density": {"method": "The volume that VASP's r²SCAN+rVV10 gave after the learned potential's quench.", "known_error": "It was 4% from the measured density (root mean square) in 45 oxide glasses and dense films.", "g_per_cm3": 2.42}, "thermal_conductivity": {"method": "Calculated by the harmonic theory of Allen and Feldman, in r²SCAN+rVV10 without spin, by our plane-wave PAW DFT code. That relaxed the cell's atoms again at its volume, to 0.003 eV/Å, and found its force constants by perturbation theory, at 500 eV and Γ. They were interpolated to 4×4×4 wavevectors, with the long-ranged forces of the Born charges. A mode's diffusivity sums its couplings to the others by the heat flux, and we gave that sum's delta function a Gaussian's standard deviation of 1.4 meV, which is four spacings of the lower half of the modes. The modes have Bose–Einstein statistics, and the structure is frozen at every temperature. Anharmonicity, the long free paths of sound waves, any electrons' heat and a film's interfaces are left out.", "known_error": "It usually reads low, and it failed its check on films. For about 55 bulk oxide glasses at room temperature, it gave a median 0.8 of the measured value, and 0.65 to 1.1 for eight in ten. About a quarter of those were measured as diffusivities, which we multiplied by our own heat capacities. For 19 oxide and nitride films the median was 0.8 too, but that range was 0.5 to 1.6, and it predicted the changes between one laboratory's films no better than assuming none. In–Zn and In–Ga–Zn oxides read 0.45 to 0.75, and no oxide of Hf or Zr could be checked. Other temperatures are nearly unchecked, and the cold values can be much lower still, as Si₃N₄'s was at 100 K.", "at_300_k_w_per_m_k": 0.884, "along_x_y_and_z_at_300_k_w_per_m_k": [0.861, 0.916, 0.876], "by_temperature_w_per_m_k": {"100 K": 0.453, "150 K": 0.622, "200 K": 0.738, "250 K": 0.822, "300 K": 0.884, "400 K": 0.971, "500 K": 1.03, "600 K": 1.06}}, "dielectric_response": {"method": "Perturbation theory in r²SCAN+rVV10 by our DFT code, on a shifted 2×2×2 mesh, with the ions' part from the harmonic modes at Γ. One soft mode can dominate that part in a cell.", "known_error": "These weren't themselves checked against measurements. In 356 oxide cells both constants were a median 2% above those of a method in VASP, whose static constant erred by about 25% against measured oxides. That one was 1.6 to 1.8 times too high for five of nine films with much La or Zr, and only 0.4 to 0.6 of the four highest measured constants, those of Nb₂O₅, SrTa₂O₆, LaLuO₃ and a bismuth borate.", "electronic_dielectric_constant": 2.54, "static_dielectric_constant": 5.41, "mean_born_charges_e": {"O": -1.77, "Si": 3.44, "Ti": 3.85}}, "run_times": ["r²SCAN+rVV10 relaxation, perturbation theory with a field and Allen–Feldman sums in our DFT code (99 atoms): 444 s on 16 vCPUs (AMD EPYC)."]}